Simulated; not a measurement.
{"formula": "Mg5Hf3", "space_group": "P4/mmm", "property": "plasma frequency and Fermi velocity", "method": {"name": "r²SCAN", "program": "The DFT code and BoltzTraP2 26.3.1", "known_error": "In our tests on 28 metals, its plasma frequencies missed the measured ones by 13% in the median and were mostly too high, most of all in the magnets Fe and FeSn, at 1.7 and 2.6 times the measured."}, "notes": ["BoltzTraP2 interpolated the bands from 759 irreducible k-points. The sums over the Fermi surface are at 300 K, without spin–orbit coupling. The plasma frequency is Drude's, unscreened. All electrons are taken to have one mean free path λ, which isn't calculated. Correlations that make electrons heavier are left out."], "values": {"plasma_frequency_eV": 3.92, "rms_fermi_velocity_1e5_m_per_s": 4.29, "resistivity_times_mean_free_path_1e-16_ohm_m2": 17.0, "lowest_plasma_frequency_eV": 3.25, "highest_plasma_frequency_eV": 4.22, "resistivity_times_mean_free_path_along_best_axis_1e-16_ohm_m2": 16.0, "resistivity_times_mean_free_path_along_worst_axis_1e-16_ohm_m2": 19.5}, "structure": {"cell": {"a": 3.108, "c": 18.547}, "sites": [["Mg", "1a", 0, 0, 0], ["Mg", "2g", 0, 0, 0.2518], ["Mg", "2h", 0.5, 0.5, 0.1252], ["Hf", "1b", 0, 0, 0.5], ["Hf", "2h", 0.5, 0.5, 0.3809]], "relaxed_in": "r²SCAN", "starting_structure": "a calculated one from the Alexandria database"}, "ground_state": {"method": "r²SCAN", "program": "dft", "energy_above_hull_meV_per_atom": 28, "magnetic_order": "none"}, "notes_on_the_results": {"notes": ["The plasma frequency is 4.22 eV in the ab plane and 3.25 along c, with a root mean square of 3.92. On their own k-mesh, these sums have 0.72 states per eV and atom at the Fermi level.", "The resistivity times λ is 16.0 × 10⁻¹⁶ Ω m² in the ab plane and 19.5 along c, with a harmonic mean of 17.0."]}, "run_times": {"this_property": ["r²SCAN single point with band energies (8 atoms, 324 k-points, bands at 63 k-points): 19 s on 4 vCPUs (AMD EPYC).", "r²SCAN single point with band energies, 6 runs (8 atoms, 324 k-points): from 8 s (bands at 135 k-points) to 14 s (bands at 759 k-points) on 16 vCPUs, summing to 72 s.", "BoltzTraP2, band interpolation and Boltzmann transport, 4 runs (8 atoms, 7 bands): from 6 s (63 irreducible k-points) to 9 s (759 irreducible k-points) on 4 vCPUs (AMD EPYC), summing to 29 s.", "Together these used 22 vCPU-minutes."]}}